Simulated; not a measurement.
{"formula": "HgGa4As4Se", "space_group": "R3m", "property": "point defect", "of": {"defect": "Si on Ga's site", "site": ["Ga", "3a", 0, 0, 0.3992]}, "method": {"name": "HSE06 supercell at one k-point, with the atoms held where r²SCAN+rVV10 left them after a search in PBEsol, and corrected for its size", "program": "VASP 6.6.1, with our DFT code for the band gap and the permittivities, and pydefect 0.10.1 for the correction"}, "notes": ["Charges from +1 to −1 were calculated, in a supercell of 70 atoms whose images lie 10.7 Å apart. There, at one mean-value k-point, away from Γ, VASP relaxed 13 defect structures with PBEsol, and then, with r²SCAN+rVV10, the best at each charge that the defect held. A relaxation stops, often at its first step in the second functional, once it is predicted to gain under 4 meV more in the first or 8 meV in the second, and that gain is counted. One that runs out of steps may have up to 50 meV left. The size correction (after Kumagai and Oba) uses a static permittivity of 14.7 to 15.8 by axis. Of three sites it is on the one that is lowest at a charge of +1, by 0.08 and 0.14 eV in PBEsol. Its other charges were started only there, and on another site its levels may differ. Of the four sites that Ga has, only three were calculated.", "Only the nearest neighbours are listed, so longer bonds may be left out.", "A shallow level's depth isn't the hybrid's own, since the model takes its mass and permittivity from the study in r²SCAN.", "The remaining notes are on the crystal's structure and ground state.", "Without spin–orbit coupling, a narrow gap in r²SCAN+rVV10 of a compound of Sb, Te, Hg or Tl can be too wide as well as too narrow.", "With spin–orbit coupling a gap in r²SCAN+rVV10 is usually too narrow, so it needn't be nearer the real one than the gap without."], "caution": "Some of these results are doubtful; see the notes after them.", "structure": {"cell": {"a": 4.026, "c": 50.365}, "sites": [["Hg", "3a", 0, 0, 0], ["Ga", "3a", 0, 0, 0.1949], ["Ga", "3a", 0, 0, 0.3992], ["Ga", "3a", 0, 0, 0.5925], ["Ga", "3a", 0, 0, 0.7971], ["As", "3a", 0, 0, 0.0503], ["As", "3a", 0, 0, 0.2436], ["As", "3a", 0, 0, 0.4479], ["As", "3a", 0, 0, 0.8457], ["Se", "3a", 0, 0, 0.6402]], "relaxed_in": "r²SCAN+rVV10", "starting_structure": "a calculated one, made by putting other elements into a structure from the Materials Project or the Crystallography Open Database and relaxing it with the learned potential PET-OMat"}, "values": {"host_band_gap_eV": 0.98, "stable_charges": [1, 0], "transition_levels": [{"charges": "+1/0", "above_valence_band_eV": 0.98, "below_conduction_band_eV": 0.0, "kind": "shallow donor"}]}, "ground_state": {"method": "r²SCAN+rVV10", "program": "our DFT code", "energy_above_hull_meV_per_atom": 17, "magnetic_order": "none"}, "notes_on_the_results": {"notes": ["VASP then ran HSE06 on two of the defect's structures and on the perfect cell, with the atoms held. Those are the states that were stable in r²SCAN or might become so, and the hybrid hasn't tested any other charge. The valence-band top is the perfect cell's highest level, moved by r²SCAN's step from its k-point to the true top, and the gap of 1.0 eV is HSE06's by our DFT code. These values leave out spin–orbit coupling, which narrows the ground state's gap by 0.11 eV.", "As the Fermi level rises through the gap, the defect's charge goes from +1 to 0. (+1/0) is shallow: no deeper state of its electron was found, and a hydrogen-like model with a calculated band mass of 0.067 free-electron masses binds it by under 0.01 eV. No negative state was found to be stable in the gap.", "Counting from the valence-band top, the study from r²SCAN+rVV10's energies, in the same gap, has (+1/0) shallow, under 0.01 eV from the conduction-band bottom by a hydrogen-like model.", "At a charge of +1, it has 4 As at 2.38 to 2.41 Å, where Ga had 4 As at 2.45 Å.", "In HSE06 some of the charge is in a band at a charge of 0, so that state is left out.", "At a charge of −1 the extra electrons spread widely from each of the search's usual starting structures that settled in PBEsol, whose conduction band lies too low. So four distorted starting structures were relaxed again at a k-point where that band lies 0.50 eV higher. The lowest structure that kept those electrons localised was relaxed in r²SCAN+rVV10 at the usual k-point, and kept them there too.", "These further numbers aren't settled. A state at a charge of 0 isn't counted, since some of the charge is in a band. If it is counted, then by HSE06's own states, at +1 and 0, (+1/0) lies 0.59 eV inside the conduction band. The energy of so spread an electron depends on the cell. At its one k-point, the perfect crystal's lowest empty level lies 0.88 eV above the conduction-band bottom, and the electron gains up to 0.08 eV by exchange with itself."], "on_the_method": {"known_error": "Twenty donors' levels were 0.13 eV from measured ones on average, but the eight deeper than 0.1 eV were 0.3 off and the worst 1.2."}}, "run_times": {"this_property": ["Our DFT code, r²SCAN single point, 2 runs (10 atoms): 11 s (49 k-points) and 15 s (196 k-points) on 4 vCPUs (AMD EPYC).", "Our DFT code, r²SCAN single point with band energies (10 atoms, 121 k-points, bands at 88 k-points): 20 s on 16 vCPUs (AMD EPYC).", "Our DFT code, r²SCAN single point with band energies (10 atoms, 121 k-points, bands at 3 k-points): 15 s on 4 vCPUs (AMD EPYC).", "Our DFT code, HSE06 single point (10 atoms, 100 k-points): 1.9 min on 16 vCPUs (AMD EPYC).", "Our DFT code, r²SCAN single point with band energies (10 atoms, 100 k-points, bands at 4 k-points): 12 s on 4 vCPUs (AMD EPYC).", "Our DFT code, r²SCAN DFPT Γ-point phonons, permittivity and Born charges with their ground state (10 atoms, 196 k-points, further k-points of its own for the field's response): 3.1 min on 16 vCPUs (AMD EPYC).", "pydefect, finite-size charge corrections, 14 runs: 2 to 3 s each on 4 vCPUs (AMD EPYC), summing to 32 s.", "Its runs, timed or not, include those on the perfect crystal, and the semilocal search for the defect's structures."]}}